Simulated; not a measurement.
{"formula": "Mn2CoSn3", "space_group": "Cmmm", "property": "magnetic ground state among collinear orders", "method": {"name": "r²SCAN", "program": "dft", "known_error": "On metals of V to Ni other than oxides and halides in our tests, it told rightly whether a magnet has a net moment or is an antiferromagnet in 82 of 96, made strong magnets' net moments 14% too large on average, and gave moments to 13 of 22 that have no magnetic order. Its competing phases and elements may have used one too. Put on one zero, their energies agreed within 0.13 meV per atom in nine of ten, but about one magnetic run in fifty ended in another state."}, "notes": ["The moments are spins alone, and a site's is that within a sphere whose radius is about 0.4 of its atom's shortest bond.", "A label such as Sn1 counts that element's sites, in the structure's order.", "The values with spin–orbit coupling rest on a further run, with no atom moved and the spins started along c. All the others leave it out.", "Moments that are too large can reverse the polarisation's sign, as they do in iron.", "r²SCAN puts the magnetic metals Cr, Fe and Co too low in energy beside many of their compounds, so one that has been made can seem unstable, most of all where that element is among its competing phases. r²SCAN puts grey tin, the reference for Sn, about 0.1 eV per atom too far below white tin, the metal (against the real difference in Mehl et al., arXiv:2010.07168). So a metal's formation energy can be about 0.1 eV too high for each Sn atom, as our fit to measured intermetallics also finds, with a wide scatter. That changes its energy above the hull only where elemental Sn is a competing phase.", "In our tests r²SCAN made most magnetic metals' net moments too large, a few by over half. A weak moment can be several times too large, and even a large one may not be real.", "r²SCAN's large moments on Mn made several metals' volumes over 5% too large in our tests."], "caution": "Some of these results are doubtful; see the notes after them.", "values": {"magnetic_order": "ferromagnetic", "kind_of_order_is_decided_in_this_method": true, "net_moment_μB_per_formula_unit": 8.05, "magnetisation_T": 0.81, "site_moments_μB": {"Mn": 3.46, "Co": 1.65, "Sn1": -0.12, "Sn2": -0.08}, "spin_polarisation_at_fermi_level_percent": -11, "with_spin_orbit": {"sizes_of_spin_moments_μB": {"Mn": 3.46, "Co": 1.66}, "net_spin_moment_μB_per_formula_unit": 8.02}, "without_it_on_the_same_k_points": {"sizes_of_spin_moments_μB": {"Mn": 3.46, "Co": 1.66}, "net_spin_moment_μB_per_formula_unit": 8.02}, "list_of_orders": [{"order": "parallel spins", "energy_meV_per_magnetic_atom": 0}, {"order": "spins opposed in none of the Co–Mn pairs at 2.69 Å, none of the Mn–Mn pairs at 2.77 Å and all at 4.53 Å", "energy_meV_per_magnetic_atom": 15.8}, {"order": "spins opposed in none of the Co–Mn pairs at 2.69 Å, none of the Mn–Mn pairs at 2.77 Å and half at 4.53 Å", "energy_meV_per_magnetic_atom": 19.3}]}, "structure": {"cell": {"a": 5.53, "b": 9.229, "c": 4.528}, "sites": [["Mn", "4e", 0.25, 0.25, 0], ["Co", "2a", 0, 0, 0], ["Sn", "2b", 0.5, 0, 0], ["Sn", "4j", 0, 0.1659, 0.5]], "relaxed_in": "r²SCAN", "starting_structure": "a calculated one from the Open Quantum Materials Database"}, "ground_state": {"method": "r²SCAN", "program": "dft", "energy_above_hull_meV_per_atom": 78}, "notes_on_the_results": {"notes": ["By their coarse meshes of k-points, the list's energies can be several meV off.", "The polarisation is averaged over about 0.1 eV, and is negative since it favours the minority spin.", "This is the lowest state found from ten collinear starts. The list's distances and energies, per Mn or Co atom, are from rougher runs with fewer k-points, on the structure relaxed from parallel spins. With the two compared states relaxed and with the full k-points, the best other state lies 12.4 meV per Mn or Co atom higher. The list leaves out further states, from +37 up."]}}